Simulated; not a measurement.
{"material": "amorphous Zn₄₆In₂₆Zr₁₅Ga₁₃ oxide", "nominal_atomic_percent": {"Ga": 5.54, "In": 11.09, "O": 57.36, "Zn": 19.62, "Zr": 6.4}, "how_its_cells_were_made": "The learned potential PET-MAD-S 1.6 cooled 6 melts of about 100 atoms (starting temperature 2900 to 3200 K) at 64 to 190 K/ps, with its pressure corrected to DFT's, to 45% of their starting temperature, and then to 300 K in a few ps. VASP, in r²SCAN+rVV10 without spin, then relaxed each glass's atoms and volume at 0 K. Springs kept the hot anions from pairing. So fast a quench leaves more disorder than a real glass has, and the composition may really crystallise or unmix.", "cells": 6, "density": {"method": "The volume that VASP's r²SCAN+rVV10 gave after the learned potential's quench.", "known_error": "It was 4% from the measured density (root mean square) in 45 oxide glasses and dense films.", "g_per_cm3": 5.88}, "thermal_conductivity": {"method": "Calculated by the harmonic theory of Allen and Feldman, in r²SCAN+rVV10 without spin, by our plane-wave PAW DFT code. That relaxed each cell's atoms again at its volume, to 0.003 eV/Å, and found its force constants by perturbation theory, at 500 eV and Γ. They were interpolated to 4×4×4 wavevectors, with the long-ranged forces of the Born charges. A mode's diffusivity sums its couplings to the others by the heat flux, and we gave that sum's delta function a Gaussian's standard deviation of 0.95 to 1 meV, which is four spacings of the lower half of the modes. The modes have Bose–Einstein statistics, and the structure is frozen at every temperature. Anharmonicity, the long free paths of sound waves, any electrons' heat and a film's interfaces are left out.", "known_error": "It usually reads low, and it failed its check on films. For about 55 bulk oxide glasses at room temperature, it gave a median 0.8 of the measured value, and 0.65 to 1.1 for eight in ten. About a quarter of those were measured as diffusivities, which we multiplied by our own heat capacities. For 19 oxide and nitride films the median was 0.8 too, but that range was 0.5 to 1.6, and it predicted the changes between one laboratory's films no better than assuming none. In–Zn and In–Ga–Zn oxides read 0.45 to 0.75, and no oxide of Hf or Zr could be checked. Other temperatures are nearly unchecked, and the cold values can be much lower still, as Si₃N₄'s was at 100 K.", "numerical_tests": "In tests on three to fourteen oxide cells each, other k-points, a higher cutoff or HSE06 moved the value at 300 K by under 2%. Twice the atoms moved Al₂O₃'s by 2%, and SiO₂'s by −1 ± 8%. VASP's force constants, with our own sum, agreed within 3% in two cells.", "cautions": ["Some of these results are doubtful; see the notes after them."], "at_300_k_w_per_m_k": 0.829, "its_standard_error_over_the_cells": 0.01, "by_cell_at_300_k_w_per_m_k": {"1": 0.817, "2": 0.8, "3": 0.854, "4": 0.847, "5": 0.862, "6": 0.794}, "thermal_diffusivity_at_300_k_mm2_per_s": 0.318, "by_temperature_w_per_m_k": {"100 K": 0.466, "150 K": 0.614, "200 K": 0.714, "250 K": 0.782, "300 K": 0.829, "400 K": 0.885, "500 K": 0.915, "600 K": 0.933}, "notes_on_the_results": {"cautions": ["In cell 3, some interpolated modes away from Γ are imaginary, and are left out."]}}, "minimum_thermal_conductivity": {"method": "Cahill and Pohl's formula, for comparison, with the speeds of sound from Voigt's averages of VASP's r²SCAN+rVV10 elastic constants. For those a learned potential proposed how the ions follow a strain.", "known_error": "For about 75 oxides and nitrides, the value at 300 K was a median 1.0 times the measured one, and 0.7 to 1.6 for eight in ten. Such cells' Young's moduli average about a fifth under the measured ones, so the speeds are probably a tenth low.", "longitudinal_and_transverse_speeds_km_per_s": [5.18, 2.6], "at_300_k_w_per_m_k": 0.95, "at_high_temperature_w_per_m_k": 1.1}, "thermodynamics": {"method": "Our harmonic sums over the same r²SCAN+rVV10 modes of our DFT code, at constant volume.", "known_error": "They weren't checked against measurements. They leave out anharmonicity, expansion, the glass transition and the configurational entropy.", "heat_capacity_j_per_g_k": {"100 K": 0.201, "150 K": 0.291, "200 K": 0.359, "250 K": 0.408, "300 K": 0.443, "400 K": 0.487, "500 K": 0.51, "600 K": 0.525}, "vibrational_entropy_at_300_k_j_per_k_and_mole_of_atoms": 22.1, "zero_point_energy_mev_per_atom": 61.3}, "vibrations": {"method": "Our sums over the same harmonic r²SCAN+rVV10 modes and Allen–Feldman diffusivities of our DFT code, with the cells pooled. A participation ratio is 1 where all atoms share a mode's energy equally.", "known_error": "They weren't checked against measurements. In four cells of various glasses, VASP's wavenumbers agreed within about 5 cm⁻¹ (root mean square). So small a cell describes the lowest band poorly, and overstates a localised mode's participation ratio.", "columns": ["per cent of the modes", "their mean diffusivity in mm²/s", "per cent of the conductivity at 300 K", "their mean participation ratio at Γ", "per cent of the infrared intensity at Γ, by the Born charges of every cell"], "by_wavenumber_per_cm": {"0 to 50": [1.8, 0.87, 6.3, 0.18, 0.4], "50 to 100": [9.6, 0.453, 17.0, 0.29, 1.2], "100 to 150": [12.6, 0.395, 19.2, 0.33, 2.2], "150 to 200": [9.9, 0.371, 13.8, 0.38, 4.0], "200 to 250": [8.6, 0.315, 9.8, 0.39, 5.1], "250 to 300": [7.5, 0.237, 6.2, 0.36, 7.5], "300 to 350": [7.0, 0.216, 5.0, 0.32, 13.6], "350 to 400": [6.6, 0.236, 4.8, 0.28, 15.6], "400 to 450": [6.4, 0.251, 4.6, 0.26, 14.8], "450 to 500": [6.4, 0.244, 4.1, 0.26, 12.5], "500 to 550": [6.3, 0.239, 3.6, 0.24, 7.4], "550 to 600": [5.7, 0.206, 2.6, 0.22, 5.0], "600 to 650": [4.9, 0.182, 1.8, 0.18, 4.6], "650 to 700": [3.3, 0.147, 0.9, 0.13, 3.2], "700 to 750": [2.5, 0.1, 0.4, 0.08, 2.1], "750 to 800": [0.9, 0.029, 0.0, 0.04, 0.8]}}, "dielectric_response": {"method": "Perturbation theory in r²SCAN+rVV10 by our DFT code, on a shifted 2×2×2 mesh, with the ions' part from the harmonic modes at Γ. One soft mode can dominate that part in a cell, so these are medians over every cell.", "known_error": "These weren't themselves checked against measurements. In 356 oxide cells both constants were a median 2% above those of a method in VASP, whose static constant erred by about 25% against measured oxides. That one was 1.6 to 1.8 times too high for five of nine films with much La or Zr, and only 0.4 to 0.6 of the four highest measured constants, those of Nb₂O₅, SrTa₂O₆, LaLuO₃ and a bismuth borate.", "electronic_dielectric_constant": 4.22, "static_dielectric_constant": 17.4, "mean_born_charges_e": {"Ga": 2.95, "In": 3.26, "O": -2.19, "Zn": 2.14, "Zr": 4.91}}, "notes_on_the_results": {"remarks": ["1 of the 6 melts showed Bragg peaks at first, and ended amorphous only when cooled again, faster."]}, "run_times": ["r²SCAN+rVV10 relaxation, perturbation theory with a field and Allen–Feldman sums in our DFT code, 6 runs (96 to 103 atoms): 552 to 814 s each on 16 vCPUs (AMD EPYC)."]}